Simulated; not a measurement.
{"material": "amorphous SiO₂/largely crystalline HfO₂ with an oxide layer of 50% Na and 50% Tc, at 10.9×10¹⁴ cations/cm²", "family": "thinner and thicker dipole layers between amorphous silica and largely crystalline hafnia", "design": {"dopant": "Na", "codopant": "Tc", "share": 50, "cations": 12}, "added_cations_1e14_per_cm2": {"Na": 5.44, "Tc": 5.44}, "method": "Learned potentials made this structure. NEP89 quenched the two films, and PET-MAD relaxed them, and then, with every mass set to 25 u, melted the middle of the stack at 5000 K, held it at 3200 K for 4.5 ps, cooled it to 1400 K in 9 ps and then to 100 K, and relaxed it. r²SCAN at 500 eV (PAW, Γ point, dipole correction) then relaxed it for up to 12 steps, towards 0.12 eV/Å. Atoms tagged 0 stayed where the potentials put them, and those tagged 2 moved as one body. The undoped stacks' and crystalline oxides' values were calculated beforehand in the DFT code, with the same PAW files. A threshold shift is the vacuum step of a blank, which is the same stack with a layer of HfO₂, less this stack's. In trials with Tc alone, at eight cations a cell, no chain of bonds joined the silica to the hafnia in 8 of 11 cells. The shift of such a cell is that of two separate faces with the oxide between them, and not of a bonded gate stack. The blank's layer has as many cations as this one. What HSE06 adds to the blank is taken from a blank with eight. No cell was tested for whether bonds still join the silica to the hafnia.", "check_against_measurements": "At this dose the method failed its check. With La, Al and Y, mean shifts from the blank were 0.37 V off, where predicting no shift gives 0.29, though the three came out in the measured order. From the stack with no layer, which wasn't the check's zero, they were 0.20 V off. The measured values were interpolated or scaled from other doses, and the other elements and quantities are unchecked at this one. No measured shift was compared for Na. No measured shift was compared for Tc.", "limits": "There is no silicon channel, gate metal or fixed charge, and the layer was put at the interface by hand. The potentials have no explicit long-range electrostatics. PET-MAD's energies favour large dipoles more than r²SCAN's do, so it probably exaggerates differences between layers. The slab's free faces can set its gap. The melt's height is fixed by an assumed volume for each oxide, which the added thickness mostly repeats.", "note": "This is one small glass. Its step scatters from glass to glass by 0.6 to 1.2 V, depending on the layer, so only the mean of many is a prediction. A state's shares are as the DFT code divides it among the atoms, and another division would give other shares.", "zero_of_the_shifts": "The blank only adds HfO₂ to HfO₂, which should shift nothing, yet its vacuum step lies 0.41 ± 0.05 V from that of the stack with no layer, for an unknown cause. So the zero of these shifts is unsure by about that much, and those from the blank were mostly more negative than the measured ones.", "r2SCAN": {"vacuum_step_hafnia_less_silica_eV": 1.489, "slab_gap_eV": 1.063, "highest_filled_state_shares": {"Si": 0.0, "O": 0.95, "Hf": 0.05, "Na": 0.0, "Tc": 0.0}, "lowest_empty_state_shares": {"Si": 0.01, "O": 0.5, "Hf": 0.0, "Na": 0.0, "Tc": 0.49}, "threshold_shift_V": -3.113, "largest_force_left_eV_per_angstrom": 0.093, "dopants": {"Na": {"effective_coordination_number": 4.21, "oxygen_bond_angstrom": 2.385, "share_of_its_oxygens_on_Si": 0.26, "share_of_its_oxygens_on_Hf": 0.37}, "Tc": {"effective_coordination_number": 3.9, "oxygen_bond_angstrom": 1.712, "share_of_its_oxygens_on_Si": 0.08, "share_of_its_oxygens_on_Hf": 0.25}}, "Si_O_Si_bridges": 47, "oxygens_on_one_Si": 3, "O_O_bonds": 0}, "structure_from_the_learned_potentials": {"cell_angstrom": [10.5, 10.5, 32.0], "elements": "Si Si O O O O Si Si O Si Si Si O O Si O O O O O Si Si Si O Si Si O O Si Si O Si O O O O O Si Si O O O O O O O O O O O Si O Si O O O Si O O O Si O O O O O O O O Si Si O O O O O Hf Hf Hf O O O Hf O O O O O Hf O Hf O Hf O O O O Hf O O Hf O Hf Hf Hf O O Hf Hf O Hf O O O O O Hf O O O O O Hf Hf Hf O Hf O Hf O O O O O O Hf O O O O O Hf O Hf O Na O Na Na O O Tc O O O O Tc O Tc O Tc O O O O O O O Tc Na O O O Na O O Tc O O Na", "tags": "111011101000100000101010100111110001000011100110010010100101111001100101112111111212122221212121122212221112112222121112212121122211112222221121111111111111111111111111111111111111", "positions_angstrom": [[1.819, 1.529, 11.417], [8.059, 1.094, 9.079], [1.865, 5.66, 9.485], [2.651, 1.291, 7.132], [5.661, 7.834, 11.994], [8.183, 7.579, 12.599], [4.088, 8.122, 12.112], [8.625, 1.405, 6.023], [7.35, 3.79, 14.166], [2.862, 2.906, 7.063], [1.826, 6.92, 8.416], [10.411, 3.842, 5.973], [3.734, 9.362, 13.096], [6.499, 3.457, 7.296], [7.624, 4.631, 7.34], [4.256, 3.054, 6.142], [7.015, 5.874, 6.517], [8.949, 10.359, 5.6], [7.488, 8.104, 10.128], [7.37, 8.236, 5.475], [9.392, 1.8, 11.422], [3.783, 0.12, 7.17], [2.593, 4.262, 9.888], [3.461, 9.398, 6.139], [7.118, 8.433, 11.674], [7.291, 8.768, 8.681], [8.755, 1.414, 7.666], [9.384, 3.295, 10.698], [6.573, 0.984, 12.357], [7.956, 3.892, 10.17], [8.165, 1.62, 12.447], [3.884, 5.178, 12.418], [2.096, 7.242, 5.27], [6.136, 8.044, 7.791], [7.091, 1.838, 5.537], [3.843, 4.641, 10.866], [9.135, 4.276, 6.886], [0.604, 6.722, 5.757], [6.324, 7.329, 6.327], [3.176, 3.6, 8.522], [5.166, 0.448, 11.38], [0.347, 1.534, 12.079], [7.247, 2.436, 9.636], [7.843, 4.937, 8.904], [9.776, 2.42, 5.391], [5.3, 4.948, 13.067], [1.555, 8.4, 9.068], [1.421, 3.504, 6.556], [3.222, 7.095, 7.593], [2.714, 4.388, 13.261], [3.409, 7.758, 6.114], [8.639, 8.682, 7.722], [6.596, 3.964, 12.804], [4.869, 7.239, 5.606], [3.482, 8.494, 10.682], [10.0, 7.893, 5.492], [8.78, 8.806, 6.073], [1.99, 0.259, 10.393], [7.026, 10.352, 8.929], [7.271, 4.613, 11.429], [4.26, 0.366, 12.748], [0.248, 5.522, 12.334], [1.915, 2.968, 10.62], [5.224, 0.85, 6.946], [3.758, 9.966, 8.631], [9.293, 6.735, 15.071], [3.418, 6.722, 12.542], [0.204, 5.249, 5.136], [0.657, 6.54, 7.374], [2.654, 9.443, 9.703], [5.748, 2.313, 6.424], [9.202, 0.755, 10.168], [3.352, 4.135, 21.128], [6.184, 2.43, 23.172], [7.893, 2.446, 26.858], [8.591, 7.724, 21.096], [7.413, 5.944, 21.458], [4.753, 4.184, 22.701], [4.757, 7.683, 22.702], [6.072, 7.764, 21.17], [0.85, 0.661, 21.214], [2.643, 5.951, 26.852], [10.015, 7.694, 22.697], [10.334, 2.449, 26.801], [0.871, 4.17, 21.287], [7.895, 5.945, 26.853], [2.636, 9.45, 26.856], [10.288, 7.702, 24.844], [9.039, 7.698, 26.431], [0.83, 7.748, 21.164], [6.452, 9.446, 25.331], [0.919, 2.406, 23.192], [9.04, 0.695, 26.433], [0.928, 9.44, 23.186], [7.566, 4.192, 25.041], [8.573, 0.693, 21.24], [8.885, 5.977, 22.915], [3.786, 0.697, 26.431], [5.039, 0.696, 24.846], [7.568, 0.694, 25.045], [2.142, 2.44, 21.561], [5.039, 7.695, 24.844], [3.787, 7.699, 26.428], [3.789, 4.198, 26.432], [10.006, 0.692, 22.722], [6.188, 9.451, 23.182], [0.927, 5.986, 23.147], [1.203, 5.951, 25.325], [7.426, 9.452, 21.551], [6.186, 5.951, 23.122], [6.453, 5.945, 25.33], [7.567, 7.697, 25.043], [5.039, 4.196, 24.848], [10.29, 0.697, 24.845], [8.9, 9.42, 22.979], [10.336, 5.95, 26.798], [2.152, 5.919, 21.468], [3.335, 7.714, 21.145], [3.643, 2.458, 22.993], [2.317, 7.701, 25.037], [2.318, 0.7, 25.039], [3.661, 9.426, 22.989], [6.452, 2.443, 25.331], [7.45, 2.462, 21.549], [1.2, 9.45, 25.326], [8.907, 2.459, 22.99], [4.763, 0.698, 22.725], [10.331, 9.45, 26.8], [1.203, 2.449, 25.328], [2.642, 2.45, 26.857], [7.415, 9.71, 19.214], [5.542, 4.107, 17.738], [8.556, 4.2, 21.194], [6.067, 4.136, 21.181], [5.078, 9.446, 26.798], [9.04, 4.194, 26.428], [5.084, 2.446, 26.805], [5.085, 5.95, 26.804], [7.888, 9.446, 26.864], [2.318, 4.199, 25.041], [3.643, 5.928, 22.901], [9.989, 4.213, 22.715], [10.289, 4.195, 24.842], [2.18, 9.449, 21.565], [0.265, 4.158, 14.72], [9.919, 8.453, 19.252], [10.287, 4.8, 17.732], [4.497, 8.553, 19.347], [6.211, 2.222, 15.323], [10.437, 0.424, 18.425], [2.969, 1.361, 12.568], [1.171, 5.797, 17.778], [2.113, 2.144, 19.285], [7.283, 9.944, 12.146], [2.23, 0.659, 16.992], [1.383, 6.691, 14.496], [1.133, 5.225, 13.731], [7.451, 8.77, 15.158], [6.801, 0.71, 18.554], [9.959, 9.245, 14.184], [6.172, 5.706, 17.854], [7.315, 0.853, 16.945], [2.278, 5.26, 16.616], [0.657, 7.408, 17.505], [3.34, 0.704, 21.247], [6.088, 0.674, 21.188], [5.538, 0.72, 13.748], [4.903, 6.844, 17.933], [8.722, 8.117, 14.274], [4.974, 2.366, 10.118], [2.269, 9.664, 19.299], [7.105, 5.991, 16.476], [5.094, 0.644, 18.476], [4.482, 3.056, 19.425], [5.957, 2.586, 12.177], [7.283, 2.2, 19.302], [1.618, 0.62, 18.551], [7.179, 5.895, 19.256], [1.971, 5.776, 19.33], [8.758, 4.54, 15.654]]}, "structure_after_r2SCAN": {"cell_angstrom": [10.5, 10.5, 32.0], "elements": "Si Si O O O O Si Si O Si Si Si O O Si O O O O O Si Si Si O Si Si O O Si Si O Si O O O O O Si Si O O O O O O O O O O O Si O Si O O O Si O O O Si O O O O O O O O Si Si O O O O O Hf Hf Hf O O O Hf O O O O O Hf O Hf O Hf O O O O Hf O O Hf O Hf Hf Hf O O Hf Hf O Hf O O O O O Hf O O O O O Hf Hf Hf O Hf O Hf O O O O O O Hf O O O O O Hf O Hf O Na O Na Na O O Tc O O O O Tc O Tc O Tc O O O O O O O Tc Na O O O Na O O Tc O O Na", "tags": "111011101000100000101010100111110001000011100110010010100101111001100101112111111212122221212121122212221112112222121112212121122211112222221121111111111111111111111111111111111111", "positions_angstrom": [[1.802, 1.522, 11.414], [8.051, 1.099, 9.083], [1.86, 5.655, 9.466], [2.651, 1.291, 7.132], [5.658, 7.848, 11.998], [8.194, 7.635, 12.616], [4.085, 8.136, 12.12], [8.625, 1.405, 6.023], [7.283, 3.725, 14.178], [2.862, 2.906, 7.063], [1.826, 6.92, 8.416], [10.411, 3.842, 5.973], [3.726, 9.38, 13.09], [6.499, 3.457, 7.296], [7.624, 4.631, 7.34], [4.256, 3.054, 6.142], [7.015, 5.874, 6.517], [8.949, 10.359, 5.6], [7.48, 8.106, 10.127], [7.37, 8.236, 5.475], [9.379, 1.806, 11.422], [3.783, 0.12, 7.17], [2.574, 4.257, 9.892], [3.461, 9.398, 6.139], [7.116, 8.449, 11.676], [7.291, 8.768, 8.681], [8.755, 1.414, 7.666], [9.379, 3.298, 10.687], [6.547, 1.005, 12.354], [7.946, 3.895, 10.18], [8.142, 1.633, 12.426], [3.845, 5.189, 12.447], [2.096, 7.242, 5.27], [6.136, 8.044, 7.791], [7.091, 1.838, 5.537], [3.797, 4.641, 10.893], [9.135, 4.276, 6.886], [0.604, 6.722, 5.757], [6.324, 7.329, 6.327], [3.176, 3.6, 8.522], [5.134, 0.46, 11.37], [0.332, 1.532, 12.074], [7.242, 2.442, 9.624], [7.843, 4.937, 8.904], [9.776, 2.42, 5.391], [5.27, 4.942, 13.063], [1.557, 8.404, 9.055], [1.421, 3.504, 6.556], [3.222, 7.095, 7.593], [2.654, 4.433, 13.296], [3.409, 7.758, 6.114], [8.639, 8.682, 7.722], [6.558, 3.948, 12.815], [4.869, 7.239, 5.606], [3.484, 8.493, 10.679], [10.0, 7.893, 5.492], [8.78, 8.806, 6.073], [1.978, 0.252, 10.39], [7.026, 10.352, 8.929], [7.261, 4.604, 11.442], [4.248, 0.385, 12.75], [0.289, 5.569, 12.195], [1.894, 2.953, 10.597], [5.224, 0.85, 6.946], [3.758, 9.966, 8.631], [9.127, 6.77, 15.147], [3.406, 6.741, 12.552], [0.204, 5.249, 5.136], [0.657, 6.54, 7.374], [2.654, 9.441, 9.706], [5.748, 2.313, 6.424], [9.201, 0.765, 10.16], [2.75, 3.793, 21.245], [5.562, 2.082, 23.281], [7.263, 2.091, 26.984], [7.99, 7.38, 21.218], [6.809, 5.594, 21.614], [4.141, 3.837, 22.832], [4.142, 7.329, 22.838], [5.467, 7.385, 21.301], [0.237, 0.298, 21.327], [2.013, 5.596, 26.978], [9.402, 7.344, 22.83], [9.705, 2.094, 26.927], [0.268, 3.839, 21.395], [7.265, 5.59, 26.98], [2.006, 9.095, 26.982], [9.658, 7.346, 24.971], [8.409, 7.343, 26.557], [0.229, 7.377, 21.289], [5.822, 9.091, 25.457], [0.298, 2.06, 23.296], [8.41, 0.34, 26.559], [0.304, 9.081, 23.303], [6.936, 3.838, 25.168], [7.96, 0.338, 21.351], [8.263, 5.629, 23.054], [3.157, 0.342, 26.557], [4.409, 0.341, 24.973], [6.938, 0.338, 25.171], [1.54, 2.091, 21.68], [4.409, 7.34, 24.97], [3.157, 7.344, 26.554], [3.159, 3.843, 26.559], [9.39, 0.338, 22.841], [5.563, 9.1, 23.293], [0.304, 5.632, 23.269], [0.573, 5.596, 25.451], [6.811, 9.096, 21.683], [5.559, 5.595, 23.257], [5.823, 5.59, 25.456], [6.937, 7.342, 25.169], [4.409, 3.841, 24.974], [9.66, 0.342, 24.972], [8.277, 9.069, 23.105], [9.706, 5.595, 26.924], [1.544, 5.572, 21.609], [2.739, 7.366, 21.269], [3.024, 2.112, 23.112], [1.687, 7.346, 25.163], [1.688, 0.345, 25.166], [3.042, 9.073, 23.124], [5.822, 2.088, 25.457], [6.845, 2.116, 21.682], [0.57, 9.095, 25.452], [8.292, 2.102, 23.112], [4.146, 0.348, 22.847], [9.701, 9.095, 26.927], [0.574, 2.094, 25.454], [2.012, 2.095, 26.983], [6.6, 9.354, 19.359], [5.168, 3.885, 17.641], [7.954, 3.85, 21.325], [5.458, 3.82, 21.298], [4.448, 9.091, 26.925], [8.41, 3.839, 26.555], [4.454, 2.091, 26.931], [4.455, 5.595, 26.93], [7.258, 9.091, 26.99], [1.688, 3.844, 25.168], [3.014, 5.578, 23.036], [9.386, 3.859, 22.837], [9.66, 3.84, 24.969], [1.576, 9.097, 21.704], [0.083, 4.228, 14.576], [9.386, 8.156, 19.486], [9.942, 4.553, 17.637], [3.973, 8.187, 19.533], [6.156, 2.188, 15.522], [9.76, 0.084, 18.595], [2.952, 1.374, 12.558], [0.754, 5.63, 17.835], [1.455, 1.805, 19.419], [7.256, 9.975, 12.106], [1.522, 0.325, 17.133], [1.242, 6.751, 14.435], [1.043, 5.28, 13.672], [7.344, 8.864, 15.104], [6.007, 0.4, 18.781], [9.918, 9.267, 14.285], [5.795, 5.474, 17.882], [6.512, 0.529, 17.161], [1.918, 5.308, 16.642], [0.149, 7.224, 17.704], [2.73, 0.345, 21.38], [5.466, 0.322, 21.286], [5.527, 0.755, 13.734], [4.524, 6.603, 17.96], [8.655, 8.169, 14.327], [4.953, 2.382, 10.127], [1.616, 9.325, 19.435], [6.832, 5.85, 16.591], [4.306, 0.395, 18.699], [3.969, 2.982, 19.502], [5.937, 2.592, 12.127], [6.566, 1.901, 19.463], [0.944, 0.281, 18.706], [6.692, 5.551, 19.353], [1.502, 5.46, 19.396], [8.588, 4.577, 15.713]]}, "run_times": ["melt and quench of 2 cells with the learned potential PET-MAD, 64 runs (180 atoms): 3,535 to 6,091 s each on 4 vCPUs (AMD EPYC).", "r²SCAN relaxation, 128 runs (180 atoms): 208 to 1,401 s each on 16 vCPUs (AMD EPYC, Intel Xeon).", "HSE06 single point (180 atoms): 2,008 s on 16 vCPUs (AMD EPYC)."]}